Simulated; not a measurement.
{"material": "Sr on diamond(110)", "family": "contacts to diamond", "design": {"semiconductor": "diamond", "face": "(110)", "contact": "Sr", "termination": null}, "name": "Sr on diamond(110)", "semiconductor": "diamond", "semiconductor_face": "(110)", "contact": "Sr", "contact_structure": "fcc", "contact_space_group": "Fm-3m", "spin": "none, so any magnetic order is left out", "terminating_element": null, "segregated_element": null, "method": "Periodic cells of alternating semiconductor and contact, each with two interfaces and its own orientation of the contact, which takes the strain. The learned potential PET-MAD chose each cell's endings and arrangement. Our DFT code then relaxed all but the semiconductor's middle in r²SCAN (PAW, 480 eV). A barrier joins r²SCAN's Fermi level to the bulk's HSE06 band edges through the electrostatic potential in that middle, with spin–orbit coupling in the valence edge. It and the interface energy are means of the cell's two interfaces. The interface energy is against the bulk semiconductor and the strained contact, whose strain energy is the learned potential's, at the chemical potentials given, which are in the middle of any range that is left free, and against the pure element for any added atoms. That with no reservoir has each cell at the potentials that favour it least, of those that the two crystals allow. A relaxation has settled once its forces are under 0.12 eV/Å and the next step promises under 0.03 eV, or once they are under 0.35 eV/Å and two steps have gained under 0.03 eV.", "check_against_measurements": {"summary": "This method failed its comparison with measurements on such contacts. Against published hole barriers of 38 contacts on bare or terminated diamond, it was 0.62 eV off (root mean square), and 0.31 eV too high on average. The difference between two contacts or terminations was 0.66 eV off, which ties with the 0.67 eV of predicting none. Compounds and interface energies are unchecked. That comparison came before terminated faces were made to keep their order, and a rerun of most of those cases was no better. The calculated gap is 5.30 eV, against a measured 5.47 (as quoted by Baumann and Nemanich, Journal of Applied Physics 83, 2072, 1998). So these values are this method's, and aren't known to be a real contact's.", "properties": {}}, "notes": ["with one cell, the barrier is that of the arrangement found, and another search could give a different one", "every interface is clean and at 0 K; the search lets the outer 3 to 4 Å of each crystal mix, which for a reactive metal can take up most or all of the contact, as that may be only 11 Å thick", "the search is short and can miss the lowest arrangement, and the barriers have no image lowering or band bending", "the k-mesh is shifted to leave out the zone's centre, so states at a band's very edge aren't sampled; a negative barrier means that the Fermi level lies in the band, and its size is rough", "VASP supplied the band edges' small steps from the k-mesh to the true extrema, and the spin–orbit shift"], "caution": "Some of these results are doubtful; see the notes after them.", "electron_barrier_eV": 3.88, "hole_barrier_eV": 1.41, "hse06_band_gap_eV": 5.3, "interface_energy_J_per_m2": 3.68, "interface_energy_with_no_reservoir_J_per_m2": 3.68, "values_are": "means over the cells", "cells_without_a_result": 0, "barrier_standard_error_eV": 0.14, "barrier_standard_error_is": "from the 0.14 eV by which such a contact's cells usually scatter", "chemical_potentials_against_the_elements_eV": {"C": 0.0, "Sr": 0.0}, "cells": [{"contact_face": "(110)", "contact_strains_percent": [1.1, 1.1], "area_angstrom2": 26.9, "formula": "C72Sr5", "electron_barrier_eV": 3.88, "hole_barrier_eV": 1.41, "interface_energy_J_per_m2": 3.68, "k_mesh": [6, 4, 1], "largest_force_eV_per_angstrom": 0.191, "relaxation_settled": true, "thickest_mixed_layer_angstrom": 0.0, "contact_atoms": 5, "contact_atoms_over_3.6_angstrom_from_the_semiconductors": 1, "structure_from_the_learned_potential": {"lattice_angstrom": [[2.518, 3.561, 0.0], [-5.035, 3.561, 0.0], [0.688, -0.677, 25.166]], "species": ["Sr", "C", "C", "C", "C", "C", "C", "C", "C", "C", "C", "C", "C", "C", "C", "C", "C", "C", "C", "C", "C", "C", "C", "C", "C", "C", "C", "C", "C", "C", "C", "C", "C", "C", "C", "C", "C", "C", "C", "C", "C", "C", "C", "C", "C", "C", "C", "C", "C", "C", "C", "C", "C", "C", "C", "C", "C", "C", "C", "C", "C", "C", "C", "C", "C", "C", "C", "C", "C", "C", "C", "C", "C", "Sr", "Sr", "Sr", "Sr"], "cartesian_positions_angstrom": [[-4.419, 3.99, -8.725], [-2.524, 2.627, -6.936], [-1.258, 1.819, -6.942], [-1.266, 5.407, -6.857], [0.0, 2.602, -6.846], [-2.521, 6.128, -6.76], [1.259, 1.883, -6.773], [-2.513, 3.57, -5.691], [1.251, 4.44, -5.688], [-0.005, 3.59, -5.678], [-1.256, 4.423, -5.678], [-0.001, 0.04, -5.662], [-3.775, 4.411, -5.661], [-2.514, 2.666, -4.415], [-1.262, 1.782, -4.413], [-0.002, 2.67, -4.402], [-1.259, 5.34, -4.405], [-2.521, 6.228, -4.395], [1.262, 1.783, -4.398], [-2.518, 3.561, -3.147], [-1.259, 4.451, -3.147], [-2.518, 7.121, -3.147], [-3.777, 4.451, -3.147], [0.0, 3.561, -3.147], [-1.259, 0.89, -3.147], [-1.259, 5.341, -1.888], [-2.518, 2.67, -1.888], [-3.777, 5.341, -1.888], [-2.518, 6.231, -1.888], [-1.259, 1.78, -1.888], [0.0, 2.67, -1.888], [-2.518, 3.561, -0.629], [-1.259, 4.451, -0.629], [-2.518, 7.121, -0.629], [-3.777, 4.451, -0.629], [0.0, 3.561, -0.629], [1.259, 4.451, -0.629], [-1.259, 5.341, 0.629], [-2.518, 2.67, 0.629], [-3.777, 5.341, 0.629], [-2.518, 6.231, 0.629], [-1.259, 1.78, 0.629], [0.0, 2.67, 0.629], [-2.518, 3.561, 1.888], [-1.259, 4.451, 1.888], [-2.518, 7.121, 1.888], [-3.777, 4.451, 1.888], [0.0, 3.561, 1.888], [1.259, 4.451, 1.888], [-1.259, 5.341, 3.147], [-2.518, 2.67, 3.147], [-3.777, 5.341, 3.147], [-2.518, 6.231, 3.147], [-1.259, 1.78, 3.147], [0.0, 2.67, 3.147], [0.001, -0.0, 4.4], [-3.779, 4.452, 4.397], [1.256, 4.45, 4.408], [-2.517, 3.56, 4.403], [-1.256, 4.448, 4.412], [-0.005, 3.559, 4.415], [-2.516, 6.19, 5.662], [1.25, 1.821, 5.664], [-2.515, 2.641, 5.676], [-1.251, 5.349, 5.685], [-1.264, 1.805, 5.682], [-0.009, 2.66, 5.689], [-3.78, 4.359, 6.774], [0.008, 0.08, 6.798], [-2.528, 3.652, 6.831], [1.267, 4.362, 6.847], [-1.267, 4.416, 6.929], [-0.001, 3.59, 6.946], [-3.291, 5.768, 8.852], [-2.056, 2.195, 8.864], [-3.795, 3.386, 12.669], [-4.989, 6.879, 16.121]]}, "structure_relaxed_in_r2scan": {"lattice_angstrom": [[2.518, 3.561, 0.0], [-5.035, 3.561, 0.0], [0.916, -0.88, 25.086]], "species": ["Sr", "C", "C", "C", "C", "C", "C", "C", "C", "C", "C", "C", "C", "C", "C", "C", "C", "C", "C", "C", "C", "C", "C", "C", "C", "C", "C", "C", "C", "C", "C", "C", "C", "C", "C", "C", "C", "C", "C", "C", "C", "C", "C", "C", "C", "C", "C", "C", "C", "C", "C", "C", "C", "C", "C", "C", "C", "C", "C", "C", "C", "C", "C", "C", "C", "C", "C", "C", "C", "C", "C", "C", "C", "Sr", "Sr", "Sr", "Sr"], "cartesian_positions_angstrom": [[-4.394, 4.006, -8.806], [-2.519, 2.627, -6.898], [-1.258, 1.82, -6.901], [-1.268, 5.443, -6.824], [0.008, 2.568, -6.827], [-2.523, 6.153, -6.778], [1.264, 1.864, -6.776], [-2.513, 3.572, -5.682], [1.252, 4.44, -5.684], [-0.003, 3.584, -5.687], [-1.26, 4.429, -5.683], [-0.005, 0.037, -5.664], [-3.771, 4.418, -5.661], [-2.516, 2.665, -4.409], [-1.261, 1.783, -4.41], [-0.002, 2.668, -4.408], [-1.263, 5.346, -4.405], [-2.522, 6.231, -4.399], [1.258, 1.786, -4.397], [-2.518, 3.561, -3.147], [-1.259, 4.451, -3.147], [-2.518, 7.121, -3.147], [-3.777, 4.451, -3.147], [0.0, 3.561, -3.147], [-1.259, 0.89, -3.147], [-1.259, 5.341, -1.888], [-2.518, 2.67, -1.888], [-3.777, 5.341, -1.888], [-2.518, 6.231, -1.888], [-1.259, 1.78, -1.888], [0.0, 2.67, -1.888], [-2.518, 3.561, -0.629], [-1.259, 4.451, -0.629], [-2.518, 7.121, -0.629], [-3.777, 4.451, -0.629], [0.0, 3.561, -0.629], [1.259, 4.451, -0.629], [-1.259, 5.341, 0.629], [-2.518, 2.67, 0.629], [-3.777, 5.341, 0.629], [-2.518, 6.231, 0.629], [-1.259, 1.78, 0.629], [0.0, 2.67, 0.629], [-2.518, 3.561, 1.888], [-1.259, 4.451, 1.888], [-2.518, 7.121, 1.888], [-3.777, 4.451, 1.888], [0.0, 3.561, 1.888], [1.259, 4.451, 1.888], [-1.259, 5.341, 3.147], [-2.518, 2.67, 3.147], [-3.777, 5.341, 3.147], [-2.518, 6.231, 3.147], [-1.259, 1.78, 3.147], [0.0, 2.67, 3.147], [0.003, 0.002, 4.4], [-3.778, 4.447, 4.396], [1.262, 4.446, 4.406], [-2.519, 3.56, 4.408], [-1.26, 4.444, 4.407], [-0.002, 3.565, 4.41], [-2.511, 6.194, 5.662], [1.255, 1.814, 5.664], [-2.51, 2.638, 5.683], [-1.251, 5.352, 5.68], [-1.252, 1.795, 5.688], [-0.003, 2.66, 5.683], [-3.777, 4.351, 6.756], [0.01, 0.071, 6.79], [-2.521, 3.658, 6.816], [1.271, 4.356, 6.847], [-1.263, 4.405, 6.887], [-0.002, 3.603, 6.905], [-3.379, 5.786, 8.792], [-2.127, 2.181, 8.892], [-4.573, 3.976, 12.475], [-4.725, 6.69, 16.205]]}}], "notes_on_the_results": {"notes": ["in cell 1 the thin contact has sheared, changed its structure or lost its order, as most atoms in its middle have left its crystal's sites, and the interface energy includes what that gained"]}, "run_times": ["structure search with the learned potential PET-MAD (77 atoms): 515 s on 16 vCPUs (AMD EPYC).", "r²SCAN relaxation in our DFT code (77 atoms): 89 s on 16 vCPUs (Intel Xeon).", "r²SCAN single point in our DFT code (77 atoms): 45 s on 16 vCPUs (Intel Xeon)."]}